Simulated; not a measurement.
{"series": "Al(dmap)* (dmap is 1-dimethylamino-2-propoxide, C5H12NO), on the clean faces of conductors", "what_changes": "the face", "about": "These values are gathered from the members' own records, and the series may have further members that aren't given here. A pair of members is compared in the methods that have both. The methods disagree on it if two put it in opposite orders, each by more than any stated margin, and it's otherwise too close to tell if one is within that margin. Signs are counted likewise. A percentage is null where the mean size is within the margin. Agreement between methods doesn't show that they're right.", "quantities": [{"quantity": "the energy of Al(solid) + 5 CH4(g) + H2O(g) + NH3(g) → Al(dmap)* + 6.5 H2(g), in eV", "methods_and_checks": ["Plane-wave PAW DFT. rev-vdW-DF2 made the structures and vibrations, from starts that learned potentials proposed, and r²SCAN+rVV10, optB88-vdW and RPBE are single points on those structures. optB88-vdW is close kin to rev-vdW-DF2, so their agreement shows little, and RPBE has no dispersion, so it binds large fragments too weakly. A star marks what is adsorbed. Each fragment is alone in its cell on a clean face, where a film that grows is crowded and rough. Energies are electronic, with no zero-point energy unless they say so. Against 9 binding energies of H, O and small molecules on Ru, Rh and Ir, derived from measurements, the mean absolute error was 0.33 eV (29% of the mean size) in rev-vdW-DF2, 0.49 (43%) in r²SCAN+rVV10, 0.33 (29%) in optB88-vdW and 0.29 (25%) in RPBE. In rev-vdW-DF2, all of them were too strong. RPBE's error is mostly that of NH₃ and two alkanes, which it binds too weakly or not at all. In rev-vdW-DF2, 7 differences between them of over 0.2 eV (0.61 on average) were 25% off, and 100% had the right sign. So rev-vdW-DF2 missed our pass mark (0.2 eV and 25%, with differences under 50% off and 85% right in sign). Trends between faces are barely tested. No measured case had a halogen, a precursor or a large ligand, or was on Mo or a compound. In all 26 whole reactions that were checked against tabulated enthalpies (of metal halides, carbonyls and RuO₄), all four methods put the way from the gaseous precursor to the film too far uphill, by a mean 1.6 to 1.9 eV a molecule (47% to 57% of the mean size). Their spread doesn't show this error, and how it's shared among the steps is unknown."], "members": [{"member": "Cu(111)", "rev-vdW-DF2": 2.12, "r²SCAN+rVV10": 2.47, "optB88-vdW": 1.83, "RPBE": 4.26}, {"member": "Ni(111)", "rev-vdW-DF2": 1.29, "r²SCAN+rVV10": 1.86, "optB88-vdW": 1.01, "RPBE": 3.56}, {"member": "NiAl(100)", "rev-vdW-DF2": 1.63, "r²SCAN+rVV10": 2.04, "optB88-vdW": 1.37, "RPBE": 3.89}, {"member": "NiAl(110)", "rev-vdW-DF2": 1.93, "r²SCAN+rVV10": 2.25, "optB88-vdW": 1.7, "RPBE": 4.01}, {"member": "Ni₂Al₃(10-11)", "rev-vdW-DF2": 2.18, "r²SCAN+rVV10": 2.71, "optB88-vdW": 1.9, "RPBE": 4.37}, {"member": "η₂-CuAl(001)", "rev-vdW-DF2": 2.02, "r²SCAN+rVV10": 2.45, "optB88-vdW": 1.72, "RPBE": 4.34}, {"member": "θ-CuAl₂(001)", "rev-vdW-DF2": 2.37, "r²SCAN+rVV10": 2.83, "optB88-vdW": 2.12, "RPBE": 4.56}, {"member": "θ-CuAl₂(101)", "rev-vdW-DF2": 2.03, "r²SCAN+rVV10": 2.29, "optB88-vdW": 1.85, "RPBE": 4.32}], "agreement": {"margin": 0.05, "all methods but RPBE": {"on_each_member's_sign": {"agree": 8, "disagree": 0}, "on_each_pair's_order": {"agree": 22, "disagree": 1, "too_close_to_tell": 5}}, "all methods": {"on_each_member's_sign": {"agree": 8, "disagree": 0}, "on_each_pair's_order": {"agree": 21, "disagree": 3, "too_close_to_tell": 4}}, "r²SCAN+rVV10 against rev-vdW-DF2": {"on_each_member's_sign": {"agree": 8, "disagree": 0}, "on_each_pair's_order": {"agree": 25, "disagree": 0, "too_close_to_tell": 3}, "mean_difference": 0.416, "mean_absolute_difference_as_percent_of_the_mean_size": 21.4, "mean_absolute_difference_in_changes_between_members_as_percent_of_their_mean_size": 32.8}, "optB88-vdW against rev-vdW-DF2": {"on_each_member's_sign": {"agree": 8, "disagree": 0}, "on_each_pair's_order": {"agree": 24, "disagree": 0, "too_close_to_tell": 4}, "mean_difference": -0.259, "mean_absolute_difference_as_percent_of_the_mean_size": 13.3, "mean_absolute_difference_in_changes_between_members_as_percent_of_their_mean_size": 11.5}, "RPBE against rev-vdW-DF2": {"on_each_member's_sign": {"agree": 8, "disagree": 0}, "on_each_pair's_order": {"agree": 23, "disagree": 2, "too_close_to_tell": 3}, "mean_difference": 2.22, "mean_absolute_difference_as_percent_of_the_mean_size": 113.9, "mean_absolute_difference_in_changes_between_members_as_percent_of_their_mean_size": 25.2}}}]}